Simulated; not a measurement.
{"formula": "BaTi5O11", "space_group": "P2_1/c", "property": "vacancy", "of": {"defect": "O vacancy", "site": ["O", "4e", 0.5063, 0.5745, 0.1065], "charge": 0}, "method": {"name": "r²SCAN supercell, relaxed in a fixed cell", "program": "dft", "known_error": "In 25 pure metals the vacancy's energy was 0.3 eV from the measured one on average and up to 1.1 eV off, and O's in twelve oxides 0.8 eV and up to 1.9; no alloy or metallic compound was checked, and of magnetic compounds only two oxides, whose O vacancies were 0.3 and 0.9 eV too high."}, "notes": ["It is in a supercell of 136 atoms that repeats every 9.9 Å.", "In the compound the chemical potential of O is at most its element's, and wherever it is lower, the vacancy costs less by as much.", "This functional tends to spread electrons that may really be localised, with a distortion and a deep level, and no starting structure was made to localise one.", "Only the neutral defect was calculated, though in a crystal with a gap a charged one may cost less.", "An element's sites are numbered in the order in which the structure lists them.", "The remaining notes are on the crystal's structure and ground state.", "In a wide-gap oxide of Ti, V, Nb, Ta, Mo or W, the gap in r²SCAN is typically 0 to 15% below the measured edge of absorption, by our tests."], "caution": "Some of these results are doubtful; see the notes after them.", "structure": {"cell": {"a": 7.545, "b": 14.091, "c": 9.939, "beta": 130.28}, "sites": [["Ba", "4e", 0.0344, 0.0823, 0.2346], ["Ti", "4e", 0.0239, 0.661, 0.6559], ["Ti", "4e", 0.2395, 0.1758, 0.6894], ["Ti", "4e", 0.295, 0.6611, 0.0512], ["Ti", "4e", 0.4764, 0.5095, 0.7314], ["Ti", "4e", 0.4906, 0.1743, 0.07], ["O", "4e", 0.0195, 0.6037, 0.84], ["O", "4e", 0.0123, 0.7477, 0.0063], ["O", "4e", 0.2114, 0.5716, 0.6713], ["O", "4e", 0.2346, 0.2394, 0.8709], ["O", "4e", 0.2474, 0.0871, 0.0254], ["O", "4e", 0.2666, 0.7412, 0.8749], ["O", "4e", 0.2809, 0.0833, 0.5835], ["O", "4e", 0.2991, 0.5909, 0.2281], ["O", "4e", 0.4799, 0.2412, 0.2428], ["O", "4e", 0.4988, 0.0979, 0.9119], ["O", "4e", 0.5063, 0.5745, 0.1065]], "relaxed_in": "r²SCAN", "starting_structure": "a measured one from the Crystallography Open Database"}, "values": {"formation_energy_with_its_atom_put_in_its_element_eV": 4.87, "the_same_with_no_atom_moved_eV": 5.81, "element_as": "O₂ molecules", "change_of_net_moment_muB": null}, "ground_state": {"method": "r²SCAN", "program": "dft", "energy_above_hull_meV_per_atom": 1, "magnetic_order": "none"}, "notes_on_the_results": {"notes": ["Of the sites that DFT relaxed, the cheapest is O11.", "Relaxing moves the nearest atoms: 2 Ti by 0.28 to 0.47 Å outwards. The only distance that shortens by 0.4 Å or more, to under 3.6 Å, is O–Ti, from 2.24 to 1.83 Å.", "It has a moment of 1.51 μB. This cell's electrons don't divide between the spins in whole numbers, as a lone defect's would, so its moment is unsure. The crystal's gap in r²SCAN is 3.14 eV, and the vacancy leaves 2.0 electrons in the conduction band or near it. Electrons or holes crowd the band of so small a cell, and an estimate of that, 0.04 eV, has been taken off the energy. Even so, the vacancy's energy can lie 0.5 eV from a lone one's.", "A learned potential (PET-OMat) gave DFT its first guesses, and found no other low minimum by pushing the atoms around this vacancy. From the undistorted crystal, DFT reached the same energy. Also relaxed: O7, 0.43 eV higher (its largest move is O's 0.22 Å and its highest filled level lies about 2.8 eV above the valence band); O5 from its first guess, 0.44 eV higher (its largest move is Ti's 0.38 Å and its highest filled level lies about 3.0 eV above the valence band); O10, 0.59 eV higher (its largest move is Ti's 0.39 Å and its highest filled level lies about 3.1 eV above the valence band); O4, 0.67 eV higher; O5 from the undistorted crystal, 0.68 eV higher; O8, 0.78 eV higher; O1 from the undistorted crystal, 0.79 eV higher; O1 from its first guess, 0.86 eV higher; O9, 0.87 eV higher; O3, 1.01 eV higher. Further sites were relaxed only with that potential, which puts O6 and O2 higher, though it can misrank them."]}, "run_times": {"this_property": ["The learned potential PET-OMat, relaxations of a supercell with a vacancy (135 atoms, 11 defect positions): 9.3 min on 16 vCPUs (AMD EPYC).", "r²SCAN relaxation in a fixed cell, 26 runs (4 k-points): from 61 s (135 atoms, 5 steps) to 5.7 min (135 atoms, spin-polarised, 13 steps) on 16 vCPUs (AMD EPYC), summing to 67 min.", "r²SCAN single point, 52 runs: from 33 s (135 atoms, 4 k-points) to 4.0 min (135 atoms, 4 k-points, spin-polarised) on 16 vCPUs, summing to 84 min.", "r²SCAN single point (68 atoms, 8 k-points): 37 s on 4 vCPUs (AMD EPYC).", "Together these used 43 vCPU-hours.", "Its runs, timed or not, include those on the perfect crystal, but not any shared ones behind its element's energy."]}}